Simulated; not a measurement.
{"formula": "Ti3AlC2", "space_group": "P6_3/mmc", "property": "relaxed structure and ground state", "method": {"name": "MS2", "program": "VASP 6.6.1", "in_general": "The crystal is relaxed with density functional theory in VASP, a plane-wave PAW code, using MS2, a meta-GGA functional, with spin. DFT starts from a learned potential's guess (PET-MAD or PET-OMat) where that lies near the starting structure, and from the starting structure too where the guess goes far. A few collinear magnetic orders are tried wherever a moment survives, and the relaxation keeps the starting symmetry unless such an order lowers it. All this is at 0 K, for perfectly ordered crystals, without zero-point energy, spin–orbit coupling, a Hubbard U or long-range dispersion forces. VASP gives the energies, forces and stresses, and our own optimiser moves the atoms and the cell, with the stress corrected for the finite cutoff. In our tests, runs on one structure settled in states up to 0.17 eV per atom apart, and volumes were up to 8% too small."}, "structure": {"cell": {"a": 3.067, "c": 18.583}, "sites": [["Ti", "2a", 0, 0, 0], ["Ti", "4f", "1/3", "2/3", 0.1272], ["Al", "2b", 0, 0, 0.25], ["C", "4f", "1/3", "2/3", 0.5693]], "relaxed_in": "MS2", "starting_structure": "a calculated one from the Materials Project", "before_relaxation": {"space_group": "P6_3/mmc", "cell": {"a": 3.072, "c": 18.624}, "sites": [["Ti", "2a", 0, 0, 0], ["Ti", "4f", "1/3", "2/3", 0.1274], ["Al", "2b", 0, 0, 0.25], ["C", "4f", "1/3", "2/3", 0.5695]]}}, "values": {"volume_Å3_per_atom": 12.61, "density_g_per_cm3": 4.27, "formation_energy_eV_per_atom": -0.839, "band_gap_eV": 0.0, "magnetic_order": "none"}, "notes_on_the_results": {"notes": ["Relaxed Ti₃AlC₂: space group P6_3/mmc, 12 atoms in the primitive cell, 12.61 Å³ per atom, 4.27 g/cm³", "Neighbours: Ti1 has 6 C at 2.19 Å and 12 Ti (6 at 2.95 and 6 at 3.07 Å) [TiC₆ octahedron]. Ti2 has 3 C at 2.07 Å, 3 Al at 2.89 Å and 9 Ti (3 at 2.95 and 6 at 3.07 Å). Al has 6 Ti at 2.89 Å and 6 Al at 3.07 Å [anticuboctahedron]. C has 6 Ti (3 at 2.07 and 3 at 2.19 Å) [CTi₆ octahedron, angles 88 to 95°].", "Formation energy: −0.839 eV per atom, from hcp Ti (space group P6_3/mmc), fcc Al (space group Fm-3m) and graphite (space group P6_3/mmc).", "Magnetism: no moments. No lower state came from starting with parallel spins.", "Band gap (MS2): none, so it is a metal. Its electrons could fill whole bands, but these overlap the next by at least 1.92 eV. The density of states at the Fermi level, averaged over about 0.1 eV, is 0.27 per eV per atom."]}, "run_times": {"this_calculation": ["VASP, MS2 single point, 4 runs (12 atoms): from 1.9 min (36 k-points, spin-polarised, light settings) to 6.0 min (200 k-points, spin-polarised, light settings) on 4 vCPUs, summing to 16 min.", "The learned potential PET-OMat, finite-difference Hessian to precondition DFT's relaxation (12 atoms): 12 s on 4 vCPUs (AMD EPYC).", "VASP, MS2 relaxation (12 atoms, 200 k-points, 3 steps): 4.1 min on 16 vCPUs (AMD EPYC).", "VASP, MS2 single point with band energies (12 atoms, 507 k-points, bands at 90 k-points): 4.1 min on 16 vCPUs (AMD EPYC).", "Together these used 3.3 vCPU-hours."]}}